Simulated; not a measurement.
{"guest": "Cl", "face": "θ-CuAl₂(001)", "about": "Cl in place of Cu, from the face inwards. That bears on whether it gathers at the face of a growing film of CuAl2, or is buried in it. The face was cut from the crystal with a = 6.04, c = 4.87 Å, with Al outermost.", "method": "Plane-wave PAW DFT in VASP 6.6.1, with its usual datasets at 450 eV. rev-vdW-DF2 made the structures, from the proposals of the learned potential PET-MAD. RPBE, BEEF-vdW and r²SCAN+rVV10 are single points on those, with all lengths scaled to each one's own lattice. The face is an ideal one, in a small cell with no other defect, and energies are electronic unless they say otherwise. The slab is Al48Cu20, 11.9 Å thick with its lowest 24 atoms held, in a cell of 0.73 nm² by 25.7 Å. Its k-mesh is 3×3 for structures and 4×4 shifted for energies, which are extrapolated from a Gaussian smearing of 0.2 eV, and have a dipole correction. The slab's runs have no spin, and each state was tested for a magnet from one start in rev-vdW-DF2. Against rev-vdW-DF2's, lengths are +1.1% in RPBE, +0.4% in BEEF-vdW, -1.1% in r²SCAN+rVV10. The guest is counted from HCl less ½ H2, in the gas, and the atom that it replaces from solid Cu, which needn't be in equilibrium with this compound.", "search": "One Cu atom was replaced in each of 2 of its planes. At each site, PET-MAD relaxed 32 starts up to 1.5 Å off the site, and DFT the lowest one or two that stayed within 2.4 Å of it and left the other atoms on theirs. Any structure in which whole planes of the film had slid was set aside, even if lower, since these values are for the unfaulted film. The guest may be lower between the atoms, on top of the face, or where a neighbour has filled the site, none of which is sought here, and nor is any barrier.", "known_errors": ["Our check against measurements, mostly quoted ones, had only lone atoms in pure metals, with no halogen and only two on a lattice site. It added the interstitials' zero-point energies. For the deepest H's energy against the enthalpy of solution in the bulk, in 14 cases (H), rev-vdW-DF2 was off by a mean 0.11 eV (24% of their mean size), and by 21% in the changes between them, which met our mark. The first figure is 42% in RPBE, 52% in BEEF-vdW and 23% in r²SCAN+rVV10. For the face's state against the deepest, beside the enthalpy of segregation, in 15 cases (C, S, Si and H), rev-vdW-DF2 was off by a mean 0.29 eV (23% of their mean size), and by 56% in the changes between them, which missed our mark. The first figure is 25% in RPBE, 25% in BEEF-vdW and 30% in r²SCAN+rVV10. Those on a lattice site were off by 0.70 eV (50%) and 0.75 eV (79%), against measurements that we had marked beforehand as weak.", "In random samples, the differences between a case's states and tops moved by a mean 0.01 eV (1% of their mean size) and at most 0.10 eV, in 174 cases, with two more k-points each way in rev-vdW-DF2. Lone atoms' formation energies then moved by a mean 0.01 eV (1% of their mean size) and at most 0.14 eV, in 171 cases. The Bader charges' grid wasn't tested.", "Our DFT code, a second code with its own datasets, differed on the energies between states and tops by a mean 0.02 eV (1% of their mean size) and at most 0.14 eV, in 122 cases, and in r²SCAN+rVV10 by a mean 0.02 eV (1% of their mean size) and at most 0.15 eV, in 122 cases. It didn't repeat the formation energies.", "On lattice sites, a larger slab moved those differences in rev-vdW-DF2 by a mean 0.11 eV (13% of their mean size) and at most 0.53 eV, in 18 cases, and the formation energies by a mean 0.09 eV (5% of their mean size) and at most 0.59 eV, in 20 cases.", "Between the atoms, a larger slab moved those differences in rev-vdW-DF2 by a mean 0.08 eV (4% of their mean size) and at most 0.37 eV, in 9 cases, and the formation energies by a mean 0.05 eV (4% of their mean size) and at most 0.20 eV, in 9 cases.", "With three times the starts, on the same potential, 1 of 119 states and 1 of 15 tops were new or over 0.05 eV lower."], "sites": [{"site_under_the_outermost_atoms_Å": 1.0, "outcome": "No minimum was found with the guest on that site. DFT's starts ended 2 with the guest over 2.4 Å from the site."}, {"site_under_the_outermost_atoms_Å": 3.5, "outcome": "No minimum was found with the guest on that site. DFT's starts ended 2 with one of the film's atoms moved by over 1.5 Å."}], "run_times": ["rev-vdW-DF2 single points on a crystal at several volumes in VASP, 2 runs (1 to 6 atoms): 406 to 532 s each on 16 vCPUs (AMD EPYC).", "RPBE single points on a crystal at several volumes in VASP, 2 runs (1 to 6 atoms): 24 to 125 s each on 16 vCPUs (AMD EPYC).", "BEEF-vdW single points on a crystal at several volumes in VASP, 2 runs (1 to 6 atoms): 333 to 625 s each on 16 vCPUs (AMD EPYC).", "r²SCAN+rVV10 single points on a crystal at several volumes in VASP, 2 runs (1 to 6 atoms): 81 to 693 s each on 16 vCPUs (AMD EPYC).", "a search with the learned potential PET-MAD, 3 runs (68 atoms): 65 to 222 s each on 16 vCPUs (AMD EPYC).", "rev-vdW-DF2 relaxation of a slab in VASP, with the learned potential PET-MAD choosing the steps, 6 runs (68 atoms): 730 to 12,880 s each on 16 vCPUs (AMD EPYC, Intel Xeon).", "rev-vdW-DF2 single point on a slab in VASP, with Bader's charges by critic2 (68 atoms): 421 s on 16 vCPUs (AMD EPYC).", "RPBE, BEEF-vdW and r²SCAN+rVV10 single points on a slab in VASP (68 atoms): 2,288 s on 16 vCPUs (AMD EPYC).", "rev-vdW-DF2 test for spin in VASP (68 atoms): 2,000 s on 16 vCPUs (AMD EPYC).", "rev-vdW-DF2 relaxation of a molecule, and its single points in four functionals, in VASP, 2 runs (2 atoms): 132 to 182 s each on 16 vCPUs (AMD EPYC)."]}